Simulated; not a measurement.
{"formula": "CuInW2O8", "space_group": "C2/c", "property": "point defect", "of": {"defect": "Mg on Cu's site"}, "method": {"name": "r²SCAN supercell at one k-point, searched from several starting structures in PBEsol, corrected for its size, and set against HSE06's band edges", "program": "VASP 6.6.1, with our DFT code for the band edges and the permittivity, and pydefect 0.10.1 for the correction"}, "notes": ["Charges from +1 to −1 were calculated, in a supercell of 96 atoms whose images lie 9.9 Å apart. There, at one mean-value k-point, away from Γ, VASP relaxed ten defect structures with PBEsol, and then, with r²SCAN, the best at each charge that the defect held. A relaxation stops, often at its first step in the second functional, once it is predicted to gain under 4 meV more in the first or 8 meV in the second, and that gain is counted. One that runs out of steps may have up to 50 meV left. The size correction (after Kumagai and Oba) uses a static permittivity of 14 to 22 by axis.", "Only the nearest neighbours are listed, so longer bonds may be left out.", "The remaining notes are on the crystal's structure and ground state.", "r²SCAN puts Cu's and Ag's filled d levels too high, so such a compound's gap is typically 0.8 to 1.5 eV too narrow, and can close."], "caution": "Some of these results are doubtful; see the notes after them.", "values": {"host_band_gap_eV": 1.68, "stable_charges": [1, 0], "further_charges_may_be_stable": true, "transition_levels": [{"charges": "+1/0", "above_valence_band_eV": 1.61, "below_conduction_band_eV": 0.07, "kind": "shallow donor"}], "formation_energy_with_fermi_level_at_valence_band_top_eV": {"+1": -0.46, "0": 1.15}, "formation_energy_with_fermi_level_in_mid_gap_eV": 0.38, "growth_for_these_energies": {"favours_the_defect": "most", "chemical_potentials_from_elements_at_0_K_eV": {"Mg": -4.94, "Cu": 0.0}, "in_equilibrium_with": ["elemental Cu", "solid WO₃ from the Materials Project", "solid In₂WO₆ (structure by analogy)", "solid MgWO₄ from the Materials Project"]}}, "structure": {"cell": {"a": 9.583, "b": 11.667, "c": 4.97, "beta": 91.46}, "sites": [["Cu", "4e", 0, 0.1554, 0.25], ["In", "4e", 0, 0.6619, 0.25], ["W", "8f", 0.2412, 0.0883, 0.7474], ["O", "8f", 0.1187, 0.1877, 0.5963], ["O", "8f", 0.1292, 0.3178, 0.1024], ["O", "8f", 0.1454, 0.4474, 0.5618], ["O", "8f", 0.1419, 0.0502, 0.0563]], "relaxed_in": "r²SCAN", "starting_structure": "a measured one from the Crystallography Open Database"}, "ground_state": {"method": "r²SCAN", "program": "our DFT code", "energy_above_hull_meV_per_atom": 0, "magnetic_order": "none"}, "notes_on_the_results": {"notes": ["Aligned by the mean electrostatic potential, HSE06's valence-band top lies 0.67 eV below r²SCAN's, and its conduction-band bottom 0.21 eV above r²SCAN's, whose gap is 0.80 eV with the supercell's settings. These values leave out spin–orbit coupling, which hardly changes the ground state's gap. Unless it is said below, a deep level stays put while those edges move, so its depth changes by that edge's shift.", "The level (+1/0) is shallow: no deeper state of its electron was found by a search that began in PBEsol, and a hydrogen-like model with a calculated band mass of 1.6 free-electron masses binds it by roughly 0.068 eV.", "At a charge of +1, it has 6 O at 2.06 to 2.24 Å, where Cu had 6 O at 2.07 to 2.39 Å.", "At a charge of −1 the extra electrons spread widely from each of the search's usual starting structures that settled in PBEsol, whose conduction band lies too low. So four distorted starting structures were relaxed again at a k-point where that band lies 0.29 eV higher. None gave a settled structure with those electrons localised in the gap. A DX centre isn't ruled out.", "O₂ is taken as no richer than at 1000 K and 1 bar, and all else is at 0 K. With the Fermi level less than 0.46 eV above the valence-band top its energy is below zero, so it would form until it had pushed the Fermi level back."], "on_the_method": {"known_error": "Twenty donors' levels were 0.15 eV from measured ones on average, but the seven deeper than 0.1 eV were 0.4 off and the worst 1.4; formation energies were 0.5 eV off for Schottky and Frenkel pairs, nearly all in halides, and a like calculation of neutral oxygen vacancies was 0.8 eV off."}}, "run_times": {"this_property": ["Our DFT code, r²SCAN single point (24 atoms, 36 k-points): 14 s on 4 vCPUs (AMD EPYC).", "Our DFT code, HSE06 single point with band energies (24 atoms, 54 k-points, bands at 4 k-points): 4.3 min on 16 vCPUs (AMD EPYC).", "Our DFT code, r²SCAN single point with band energies (24 atoms, 90 k-points, bands at 4 k-points): 10 s on 16 vCPUs (AMD EPYC).", "Our DFT code, r²SCAN DFPT Γ-point phonons, permittivity and Born charges with their ground state (24 atoms, 80 k-points, further k-points of its own for the field's response): 4.9 min on 16 vCPUs (AMD EPYC).", "pydefect, finite-size charge corrections, 14 runs: 2 s each on 4 vCPUs, summing to 28 s.", "Its runs, timed or not, include those on the perfect crystal, and any on an element, but not those behind its hull of competing phases."]}}